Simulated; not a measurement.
{"formula": "NaI", "space_group": "Fm-3m", "property": "the elastic constants, and the bulk, shear and Young's moduli, in a hybrid", "method": {"name": "small strains in a hybrid, starting from the crystal as relaxed in r²SCANh", "program": "dft", "run_in": "r²SCANh", "as_run": ["The DFT code strained the relaxed crystal in r²SCANh. Its stresses are corrected for a coarse k-mesh by runs of r²SCAN."], "in_general": "The crystal is strained slightly along each independent direction, in the hybrid that relaxed it and its own magnetic order. Each cell's atoms are relaxed on a coarse k-mesh, and r²SCAN's change of stress on a fine one corrects for that, except in a magnetic or correlated insulator, or where a strain nearly closes r²SCAN's gap. The moduli are Hill's means at 0 K. The DFT code relaxes the crystal and each strained cell's atoms, and gives the stresses. Our own scripts combine them and fit the constants."}, "notes": ["The DFT code strained the relaxed crystal in r²SCANh. Its stresses are corrected for a coarse k-mesh by runs of r²SCAN."], "values": {"bulk_modulus_in_GPa": 17, "shear_modulus_in_GPa": 10, "Young's_modulus_in_GPa": 25}, "structure": {"cell": {"a": 6.461}, "sites": [["Na", "4a", 0, 0, 0], ["I", "4b", 0.5, 0.5, 0.5]], "relaxed_in": "r²SCANh", "starting_structure": "a measured one from the Crystallography Open Database"}, "notes_on_the_results": {"notes": ["Elastic constants in GPa (atoms relaxed under strains of about 1%): C₁₁ = 35.2, C₁₂ = 7.9, C₄₄ = 8.1.", "A polycrystal, by Hill's mean: bulk modulus 17.0 GPa, shear modulus 10.0 GPa, Young's modulus 25.1 GPa, Poisson's ratio 0.25.", "Held at the hybrid's lattice and not its own, and with its atoms relaxed, r²SCAN gives a bulk modulus of 17.2 GPa and a shear modulus of 10.1 GPa."]}, "run_times": {"this_calculation": ["r²SCAN relaxation in a fixed cell for the elastic constants, 3 runs (2 atoms, 7×7×7 k-mesh, 1 step): 2 to 5 s each on 4 vCPUs, summing to 12 s.", "r²SCANh relaxation in a fixed cell for the elastic constants, 2 runs (2 atoms, 4×4×4 k-mesh, 1 step): 10 to 11 s each on 16 vCPUs (AMD EPYC).", "r²SCAN single point for the elastic constants, 4 runs (2 atoms): from 2 s (4×4×4 k-mesh) to 2 s (7×7×7 k-mesh) on 4 vCPUs (AMD EPYC), summing to 8 s.", "Together these used 6.9 vCPU-minutes."]}}